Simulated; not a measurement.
{"formula": "Na2Ti2As2O", "space_group": "I4/mmm", "property": "relaxed structure and ground state", "method": {"name": "PBE", "program": "dft", "in_general": "The crystal is relaxed with density functional theory in a plane-wave PAW code, using PBE, a GGA functional, with spin. DFT starts from a learned potential's guess (PET-MAD or PET-OMat) where that lies near the starting structure, and from the starting structure too where the guess goes far. A few collinear magnetic orders are tried wherever a moment survives, and the relaxation keeps the starting symmetry unless such an order lowers it. All this is at 0 K, for perfectly ordered crystals, without zero-point energy, spin–orbit coupling, a Hubbard U or long-range dispersion forces.", "caveats": ["The ground state's runs didn't search the filling of the open d or f shell, so a state of lower energy, perhaps with a gap, may have been missed."]}, "structure": {"cell": {"a": 4.073, "c": 15.405}, "sites": [["Na", "4e", 0, 0, 0.1817], ["Ti", "4c", 0, 0.5, 0], ["As", "4e", 0, 0, 0.3822], ["O", "2a", 0, 0, 0]], "relaxed_in": "PBE", "starting_structure": "a calculated one from the Materials Project", "before_relaxation": {"space_group": "I4/mmm", "cell": {"a": 4.07, "c": 15.477}, "sites": [["Na", "4e", 0, 0, 0.182], ["Ti", "4c", 0, 0.5, 0], ["As", "4e", 0, 0, 0.3825], ["O", "2a", 0, 0, 0]]}}, "values": {"volume_Å3_per_atom": 18.25, "density_g_per_cm3": 4.0, "formation_energy_eV_per_atom": -1.25, "band_gap_eV": 0.0, "magnetic_order": "antiferromagnetic", "net_spin_moment_μB_per_formula_unit": 0.0, "largest_atomic_spin_moment_μB": 0.34}, "notes_on_the_results": {"notes": ["Relaxed Na₂Ti₂As₂O: space group I4/mmm, 7 atoms in the primitive cell, 18.25 Å³ per atom, 4.00 g/cm³", "Neighbours: Na has 1 O at 2.80 Å and 5 As (4 at 3.04 and 1 at 3.09 Å) [NaOAs₅ octahedron, angles 71 to 109°]. Ti has 2 O at 2.04 Å (180° apart), 4 As at 2.73 Å and 4 Ti at 2.88 Å [TiO₂As₄ octahedron, angles 83 to 97°]. As has 4 Ti at 2.73 Å and 5 Na (4 at 3.04 and 1 at 3.09 Å). O has 4 Ti at 2.04 Å and 2 Na at 2.80 Å. The shortest Na–Ti distance is 3.46 Å and Na–Na 3.57 Å.", "Formation energy: −1.250 eV per atom, from bcc Na (space group Im-3m), hcp Ti (space group P6_3/mmc), grey As (space group R-3m) and O₂ molecules.", "Magnetism: antiferromagnetic, with no net moment. Spins are opposed in half of the Ti–Ti pairs at 2.88 Å and in half at 4.07 Å. The spins form (101) layers 2.0 Å apart, two up and two down. The pairs that O bridges at over 140° are Ti–O–Ti at 4.07 Å (180°), half opposed. The moments within atomic spheres, whose radii are about 0.4 of each atom's shortest bond and so grow with it, are Ti ±0.34 and ±0.22 μB. A first search missed these moments, which only some starts reach. DFT often gives such a metal moments that the real one lacks, so these may not be real.", "This is the lowest state found from eight collinear starts. On the structure relaxed from parallel spins, rougher runs with fewer k-points give the states these energies in meV per Ti, by the share of Ti–Ti pairs that are opposed: this order (half at 2.88 Å and half at 4.07 Å), −6.2; parallel (0.1 μB on Ti), 0; no moments, +1.1. With each relaxed and with the full k-points, this state lies 8.8 meV per Ti below parallel spins.", "This order strains the crystal by up to 0.4% and shifts atoms by up to 0.02 Å, which is averaged out in the structure above.", "Band gap (PBE): none, as the valence and conduction bands overlap, by at least 0.04 eV. The density of states at the Fermi level, averaged over about 0.1 eV, is 0.17 per eV per atom."]}, "run_times": {"this_calculation": ["The learned potential PET-MAD, first guess at the structure, which DFT may not use (7 atoms): 23 s on 4 vCPUs (AMD EPYC).", "PBE single point, 13 runs: from 3 s (7 atoms, 243 k-points, light settings) to 23 s (7 atoms, 800 k-points, spin-polarised) on 4 vCPUs, summing to 2.8 min.", "PBE single point, 3 runs (14 atoms, 144 k-points, spin-polarised, light settings): 7 to 16 s each on 16 vCPUs, summing to 37 s.", "PBE relaxation, 2 runs (7 atoms, 400 k-points, spin-polarised, 6 steps): 32 to 35 s each on 4 vCPUs (Intel Xeon).", "PBE relaxation, 3 runs (14 atoms, spin-polarised): from 17 s (160 k-points, 5 steps) to 63 s (400 k-points, 3 steps) on 16 vCPUs, summing to 1.8 min.", "PBE single point with band energies, 3 runs (14 atoms, 400 k-points, spin-polarised): from 16 s (bands at 15 k-points) to 73 s (bands at 239 k-points) on 16 vCPUs, summing to 1.8 min.", "Together these used 84 vCPU-minutes."]}}